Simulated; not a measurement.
{"formula": "Y2CuGa", "space_group": "Fm-3m", "property": "orbital make-up of the electronic states", "method": {"name": "r²SCAN, with Löwdin's projections of the states", "program": "our DFT code", "known_error": "In our tests on 61 crystals, our DFT code and VASP agreed within 0.05 eV on a centre and 1 point on a share nine times in ten, but another choice of orbitals often changes a share by 10 to 60% of itself, and typically moves a centre by 0.1 eV, or by 0.3 for an early metal's d and 0.7 for a metal's p."}, "notes": ["Our DFT code projects the states on free atoms' orbitals, made orthogonal by Löwdin's method, and our own script averages over energy, so counts and shares are approximate.", "A shell's centre is the mean energy of the middle 80% of its filled states, over all its element's atoms, and its marks are the means around their 10% and 90% points. Its count includes its share of the bonds, so a formally empty shell has one too.", "Energies are from the Fermi level, and states are counted down to −12 eV, or −17 for Y 4d, Ga 4s and Ga 4p. A shell may have gaps between its marks, so its centre is a mean and needn't be a level. Weight in a distant band can pull a mark far out, and the centre too.", "Densities of states are of both spins, and are converged to about 5%, except beside narrow peaks and in dips. Those at the Fermi level are averaged over about 0.1 eV, so beside a steep edge they take in its tail.", "The rest of the states lies in shells that aren't named, such as most elements' outer s, or in no orbital, as between the atoms. Most metals' empty p shells aren't projected on, so their neighbours' counts and shares take in part of that weight.", "The d shell of Y is wide enough to take in part of the neighbours' states, so its weight in the filled states and at the Fermi level can be too high."], "values": {"filled_shells": {"Y 4d": {"electrons_per_atom": 2.1, "centre_eV": -2.13, "lower_mark_eV": -5.1, "upper_mark_eV": -0.4}, "Cu 3d": {"electrons_per_atom": 9.7, "centre_eV": -3.05, "lower_mark_eV": -3.2, "upper_mark_eV": -2.6}, "Ga 4s": {"electrons_per_atom": 1.2, "centre_eV": -6.43, "lower_mark_eV": -7.2, "upper_mark_eV": -3.7}, "Ga 4p": {"electrons_per_atom": 2.7, "centre_eV": -1.85, "lower_mark_eV": -4.1, "upper_mark_eV": -0.5}}, "states_at_the_fermi_level_per_eV_per_atom": 0.57, "mean_states_per_eV_per_atom_in_ranges_from_the_fermi_level": {"−1.5 to 0 eV": 0.61, "−0.3 to 0 eV": 0.35, "0 to 0.3 eV": 0.84, "0 to 1.5 eV": 0.76}, "shares_at_the_fermi_level_percent": {"Y 4d": 77, "Ga 4p": 6, "Cu 3d": 5, "Ga 4s": 1, "the rest": 10}, "states_at_the_fermi_level_per_eV_per_atom_of_its_element": {"Y 4d": 0.88, "Cu 3d": 0.11, "Ga 4s": 0.034, "Ga 4p": 0.14}}, "structure": {"cell": {"a": 7.058}, "sites": [["Y", "8c", 0.25, 0.25, 0.25], ["Cu", "4a", 0, 0, 0], ["Ga", "4b", 0.5, 0.5, 0.5]], "relaxed_in": "r²SCAN", "starting_structure": "a calculated one from the Alexandria database"}, "ground_state": {"method": "r²SCAN", "program": "our DFT code", "energy_above_hull_meV_per_atom": 44, "magnetic_order": "none"}, "notes_on_the_results": {"notes": ["Within 1.5 eV of the Fermi level the density of states, per eV and atom and averaged over about 0.1 eV, is highest (1.36) at +1.40 eV. Within 1.5 eV of the Fermi level it is lowest (0.25) at +0.85 eV."]}, "run_times": {"this_property": ["Our DFT code, r²SCAN single point with density of states (4 atoms, 9×9×9 k-mesh, 16×16×16 k-mesh for the density of states): 12 s on 4 vCPUs (AMD EPYC)."]}}